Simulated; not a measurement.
{"formula": "V2CrPd9", "space_group": "P4/mmm", "property": "magnetic moments under pressure", "method": {"name": "r²SCAN, from cells of slightly less and more volume with the shape and atoms relaxed, at 0 K", "program": "dft", "known_error": "In our tests of r²SCAN on three strongly magnetic metals, the net moment's fall with pressure was within 12% of the measured one in two of them, but three times too small in YFe₂, and in 29 crystals whose d ln m/d ln V was 1 or more, another meta-GGA found no magnetic order in half, and typically differed by a factor of two in the rest."}, "notes": ["The remaining notes are on the crystal's structure and ground state.", "r²SCAN can give a metal moments that are too large, or that the real one lacks, and can choose the wrong order."], "structure": {"cell": {"a": 3.874, "c": 11.723}, "sites": [["V", "2g", 0, 0, 0.3296], ["Cr", "1a", 0, 0, 0], ["Pd", "1c", 0.5, 0.5, 0], ["Pd", "2e", 0, 0.5, 0.5], ["Pd", "2h", 0.5, 0.5, 0.3356], ["Pd", "4i", 0, 0.5, 0.1705]], "relaxed_in": "r²SCAN", "starting_structure": "a calculated one from the Alexandria database"}, "values": {"log_moment_slope_with_log_volume": 1.07, "hydrostatic_bulk_modulus_GPa": 173}, "ground_state": {"method": "r²SCAN", "program": "dft", "energy_above_hull_meV_per_atom": 0, "magnetic_order": "antiferromagnetic"}, "notes_on_the_results": {"notes": ["With 2% less and more volume (steps of 0.02 in ln V), and the shape and atoms relaxed, in the same magnetic order, the pressure changes by +3.65 and −3.29 GPa, which is a bulk modulus of 173 GPa. Each 1% of volume changes a by 0.33% and c by 0.35%.", "The integral of the spin density's size, which is 0.72 μB per atom, changes by −2.21% when squeezed and by +2.06% when stretched, so d ln m/d ln V is 1.07."]}, "run_times": {"this_property": ["r²SCAN relaxation in a fixed cell, 7 runs (24 atoms, 243 k-points, spin-polarised): from 63 s (1 step) to 2.2 min (3 steps) on 16 vCPUs (Intel Xeon), summing to 9.5 min."]}}